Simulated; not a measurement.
{"formula": "FeGaTeO6", "space_group": "P-31c", "property": "phonon spectrum", "method": {"name": "harmonic phonons by finite displacements in r²SCAN+U", "program": "The DFT code for the forces and phonopy 4.13 for the interpolation, with our own scripts for the force constants and sums", "known_error": "In our tests of r²SCAN on magnetic insulators, mostly with a U, the highest optical frequency at Γ, without any longitudinal shift, was typically 1% from the measured one and at worst 35% (17 crystals), and the entropy, which lacks the spins' part, up to 22% too low (4)."}, "notes": ["The force constants are from frozen waves at 4 distinct wavevectors, on a superlattice that is at least 10 Å across.", "The LO–TO splitting is from Born charges and ε∞ found by perturbation theory with PBEsol+U, on the crystal as relaxed in PBEsol+U, with a U of 3.5 eV on Fe, so the longitudinal modes and the highest frequency are less sure than the rest.", "The sums over the modes are given whether or not the crystal survives to each temperature, and leave out anharmonicity, thermal expansion and the spins' part.", "An instability between the calculated wavevectors could be missed, as could a weak one to a uniform strain.", "The Debye temperature is that of a Debye spectrum with the same mean frequency, and can lie far from the usual one, which rests on the sound waves.", "The dispersion's lines are in the reciprocal axes of the conventional cell, and run from Γ up to the wave that doubles the primitive cell. A point with * is interpolated, which is least sure for the lowest branches, and can make a real mode imaginary. At ζ = 0 the longitudinal modes have their shift for that direction.", "The values leave out spin–orbit coupling.", "The remaining notes are on the crystal's structure and ground state.", "In our tests on oxides, the gap in r²SCAN with a U missed measured ones by 0.5 eV on average, and was about as often too wide as too narrow.", "r²SCAN+U can choose the wrong magnetic order, or give one to a crystal that really has none."], "structure": {"cell": {"a": 5.005, "c": 8.782}, "sites": [["Fe", "2b", 0, 0, 0], ["Ga", "2c", "1/3", "2/3", 0.25], ["Te", "2d", "2/3", "1/3", 0.25], ["O", "12i", 0.0073, 0.3476, 0.6303]], "relaxed_in": "r²SCAN+U (U = 2.5 eV on Fe)", "starting_structure": "a calculated one from the Alexandria database"}, "values": {"has_imaginary_modes": false, "highest_frequency_cm-1": 741, "optical_frequencies_at_gamma_cm-1": [117, 117, 128, 148, 174, 185, 185, 209, 220, 220, 247, 247, 273, 292, 292, 311, 311, 330, 340, 340, 354, 354, 369, 369, 381, 401, 420, 420, 422, 422, 447, 454, 512, 512, 518, 539, 539, 581, 581, 589, 597, 597, 603, 614, 656, 656, 676, 676, 706, 715, 740], "frequencies_at_zone_boundary_cm-1": {"A": [74, 74, 74, 74, 114, 114, 139, 139, 206, 206, 206, 206, 269, 269, 269, 269, 285, 285, 322, 322, 322, 322, 346, 346, 366, 366, 366, 366, 422, 422, 422, 422, 432, 432, 524, 524, 524, 524, 529, 529, 589, 589, 589, 589, 598, 598, 667, 667, 667, 667, 710, 710, 737, 737], "M": [103, 124, 125, 126, 140, 155, 161, 171, 183, 202, 202, 209, 231, 244, 257, 260, 276, 276, 284, 309, 309, 318, 319, 337, 349, 364, 369, 391, 419, 430, 453, 458, 464, 465, 468, 472, 503, 516, 519, 524, 589, 603, 610, 612, 623, 633, 636, 639, 646, 655, 708, 718, 728, 729], "L": [117, 117, 127, 127, 137, 137, 181, 181, 188, 188, 199, 199, 234, 234, 254, 254, 280, 280, 298, 298, 318, 318, 330, 330, 356, 356, 381, 381, 418, 418, 458, 458, 467, 467, 473, 473, 512, 512, 517, 517, 590, 590, 610, 610, 634, 634, 636, 636, 650, 650, 713, 713, 728, 728]}, "dispersion_cm-1": {"(ζ, 0, 0)": {"ζ = 0": [0, 0, 0, 117, 117, 128, 148, 174, 185, 185, 209, 220, 241, 247, 249, 273, 292, 292, 311, 330, 338, 340, 340, 354, 369, 369, 371, 381, 401, 420, 422, 422, 447, 451, 454, 512, 518, 539, 539, 581, 581, 589, 590, 597, 603, 614, 626, 656, 656, 676, 706, 715, 729, 740], "ζ = 1/4*": [76, 78, 122, 129, 136, 137, 141, 154, 189, 199, 209, 210, 215, 247, 254, 258, 282, 294, 304, 314, 315, 337, 338, 353, 357, 366, 373, 389, 410, 426, 433, 444, 446, 458, 464, 490, 512, 520, 528, 557, 582, 592, 606, 609, 618, 621, 630, 649, 653, 659, 707, 717, 728, 736], "ζ = 1/2": [103, 124, 125, 126, 140, 155, 161, 171, 183, 202, 202, 209, 231, 244, 257, 260, 276, 276, 284, 309, 309, 318, 319, 337, 349, 364, 369, 391, 419, 430, 453, 458, 464, 465, 468, 472, 503, 516, 519, 524, 589, 603, 610, 612, 623, 633, 636, 639, 646, 655, 708, 718, 728, 729]}, "(ζ, ζ, 0)": {"ζ = 0": [0, 0, 0, 117, 117, 128, 148, 174, 185, 185, 209, 220, 241, 247, 249, 273, 292, 292, 311, 330, 338, 340, 340, 354, 369, 369, 371, 381, 401, 420, 422, 422, 447, 451, 454, 512, 518, 539, 539, 581, 581, 589, 590, 597, 603, 614, 626, 656, 656, 676, 706, 715, 729, 740], "ζ = 1/3*": [122, 122, 127, 130, 143, 143, 163, 163, 185, 196, 218, 218, 231, 231, 261, 263, 263, 281, 296, 296, 315, 315, 324, 326, 349, 349, 381, 381, 432, 433, 452, 452, 460, 460, 473, 481, 492, 515, 517, 517, 606, 608, 608, 615, 621, 621, 634, 634, 655, 655, 714, 714, 728, 728], "ζ = 1/2": [103, 124, 125, 126, 140, 155, 161, 171, 183, 202, 202, 209, 231, 244, 257, 260, 276, 276, 284, 309, 309, 318, 319, 337, 349, 364, 369, 391, 419, 430, 453, 458, 464, 465, 468, 472, 503, 516, 519, 524, 589, 603, 610, 612, 623, 633, 636, 639, 646, 655, 708, 718, 728, 729]}, "(0, 0, ζ)": {"ζ = 0": [0, 0, 0, 117, 117, 128, 148, 174, 185, 185, 220, 220, 247, 247, 273, 274, 292, 292, 311, 311, 336, 340, 340, 354, 354, 369, 369, 381, 401, 420, 420, 422, 422, 447, 512, 512, 518, 539, 539, 539, 581, 581, 589, 597, 597, 603, 656, 656, 676, 676, 706, 715, 715, 740], "ζ = 1/4*": [38, 38, 61, 104, 104, 131, 145, 156, 193, 193, 216, 216, 253, 253, 279, 280, 286, 286, 315, 315, 332, 332, 337, 360, 360, 365, 368, 368, 415, 421, 421, 423, 423, 443, 515, 515, 521, 534, 534, 537, 583, 583, 592, 594, 594, 602, 660, 660, 674, 674, 707, 711, 725, 741], "ζ = 1/2": [74, 74, 74, 74, 114, 114, 139, 139, 206, 206, 206, 206, 269, 269, 269, 269, 285, 285, 322, 322, 322, 322, 346, 346, 366, 366, 366, 366, 422, 422, 422, 422, 432, 432, 524, 524, 524, 524, 529, 529, 589, 589, 589, 589, 598, 598, 667, 667, 667, 667, 710, 710, 737, 737]}}, "density_of_states": {"bin_width_cm-1": 40, "percent_of_modes": [0, 1, 4, 7, 6, 7, 6, 8, 7, 6, 5, 9, 5, 3, 4, 9, 5, 4, 3]}, "mean_frequency_cm-1": 400, "mean_frequency_by_element_cm-1": {"Fe": 219, "Ga": 239, "Te": 261, "O": 480}, "debye_temperature_of_the_mean_frequency_K": 767, "widest_gap_cm-1": 30, "branch_groups": [{"branches": 50, "range_cm-1": [0, 676], "kinetic_energy_percent": {"O": 64, "Fe": 12, "Ga": 12, "Te": 12}}, {"branches": 4, "range_cm-1": [706, 741], "kinetic_energy_percent": {"O": 94}}], "zero_point_energy_meV_per_atom": 74.4, "vibrational_free_energy_meV_per_atom": {"50 K": 74, "100 K": 73, "200 K": 67, "298 K": 54, "600 K": -21, "1000 K": -175}, "vibrational_entropy_J_per_K_mol_atoms": {"50 K": 0.6, "100 K": 3.0, "200 K": 9.7, "298 K": 16.0, "600 K": 30.6, "1000 K": 42.6}, "isochoric_heat_capacity_J_per_K_mol_atoms": {"50 K": 1.7, "100 K": 5.9, "200 K": 13.6, "298 K": 18.1, "600 K": 22.8, "1000 K": 24.1}, "isochoric_specific_heat_at_298_K_J_per_g_K": 0.466, "mean_on_site_force_constant_N_per_m": {"Fe": 180, "Ga": 294, "Te": 738, "O": 241}, "rms_displacement_along_one_axis_at_298_K_Å": {"Fe": 0.065, "Ga": 0.063, "Te": 0.05, "O": 0.068}, "rms_displacement_along_one_axis_at_0_K_Å": {"Fe": 0.039, "Ga": 0.036, "Te": 0.027, "O": 0.051}, "rms_displacement_by_axis_at_298_K_Å": {"Fe": {"c": 0.063, "perpendicular to c": 0.065}, "Ga": {"c": 0.076, "perpendicular to c": 0.055}, "Te": {"c": 0.055, "perpendicular to c": 0.048}, "O": {"c": 0.07, "perpendicular to c": 0.067}}}, "ground_state": {"method": "r²SCAN+U", "program": "dft", "energy_above_hull_meV_per_atom": 71, "magnetic_order": "antiferromagnetic"}, "notes_on_the_results": {"notes": ["The optical frequencies at Γ are without the shift of the longitudinal modes, which takes none above the highest.", "The zone's boundary is listed only where a wave doubles the cell. The softest mode there has 38% of its kinetic energy on Te, 26% on O, 22% on Ga and 13% on Fe, and moves the atoms mostly perpendicular to c.", "The forces are those of its calculated antiferromagnetic order at 0 K."]}, "run_times": {"this_property": ["r²SCAN+U single point, 48 runs (spin-polarised): from 16 s (18 atoms, 144 k-points) to 70 s (36 atoms, 72 k-points) on 16 vCPUs (AMD EPYC), summing to 40 min.", "PBEsol+U single point (18 atoms, 75 k-points, spin-polarised): 12 s on 4 vCPUs (AMD EPYC).", "PBEsol+U single point (18 atoms, 320 k-points, spin-polarised): 12 s on 16 vCPUs (AMD EPYC).", "PBEsol+U relaxation (18 atoms, 75 k-points, spin-polarised, 6 steps): 10 s on 16 vCPUs (AMD EPYC).", "PBEsol+U single point with band energies, 2 runs (18 atoms, 320 k-points, spin-polarised): 14 s (bands at 72 k-points) and 14 s (bands at 33 k-points) on 16 vCPUs (AMD EPYC).", "PBEsol+U DFPT permittivity and Born charges with their ground state (18 atoms, 75 k-points, further k-points of its own for the field's response, spin-polarised): 36 s on 16 vCPUs (AMD EPYC).", "phonopy, phonon spectrum and thermal properties from given force constants (18 atoms): 7 s on 4 vCPUs (AMD EPYC).", "phonopy, phonon density of states from given force constants (18 atoms): 4 s on 4 vCPUs (AMD EPYC).", "phonopy, phonon dispersion from given force constants (18 atoms): 2 s on 4 vCPUs (AMD EPYC).", "Together these used 11 vCPU-hours."]}}